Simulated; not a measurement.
{"formula": "Tl2CdMoF6", "space_group": "Fm-3m", "property": "Bader charges", "method": {"name": "r²SCAN+U (U = 2.7 eV on Mo), with Bader's analysis of the density", "program": "our DFT code", "known_error": "In our tests on over 100 crystals, our DFT code's and VASP's mean charges of an element differed by 0.01 e in the median, and by about 0.3 e at most, in perchlorates, where our DFT code's match a calculation with all the electrons."}, "notes": ["A Bader charge is not an oxidation state: in a salt it's usually smaller, and in an alloy it also counts how the atoms share the space.", "Our own script averages the atoms' charges, and gives any maximum of the density on a bond between two like atoms of a non-metal or metalloid to those atoms.", "Electrons between the atoms, as in an electride, count as an atom's unless the density has a maximum there.", "The values leave out spin–orbit coupling.", "The remaining notes are on the crystal's structure and ground state.", "r²SCAN+U can choose the wrong magnetic order, or give one to a crystal that really has none."], "caution": "The crystal's structure or ground state is in some doubt; see the notes after the results.", "values": {"mean_charges_e": {"Tl": 0.77, "Cd": 1.24, "Mo": 2.1, "F": -0.81}, "mean_basin_volumes_Å3": {"Tl": 29.4, "Cd": 16.8, "Mo": 12.5, "F": 14.2}}, "structure": {"cell": {"a": 8.849}, "sites": [["Tl", "8c", 0.25, 0.25, 0.25], ["Cd", "4a", 0, 0, 0], ["Mo", "4b", 0.5, 0.5, 0.5], ["F", "24e", 0.2654, 0, 0]], "relaxed_in": "r²SCAN+U (U = 2.7 eV on Mo)", "starting_structure": "a calculated one from the Alexandria database"}, "ground_state": {"method": "r²SCAN+U", "program": "our DFT code", "energy_above_hull_meV_per_atom": 111, "magnetic_order": "ferromagnetic", "kind_of_order_is_decided_in_this_method": false}, "notes_on_the_results": {"notes": ["The remaining notes are on the crystal's structure and ground state.", "The magnetic order is undecided, since the lowest states are too close to rank with confidence.", "The crystal comes out as a metal with its U, which suits insulators: a U favours moments, and an order of charges or orbitals that would open a gap can be missed."]}, "run_times": {"this_property": ["Our DFT code, r²SCAN+U single point with Bader charges (10 atoms, 8×8×8 k-mesh, spin-polarised): 49 s on 4 vCPUs (Intel Xeon)."]}}